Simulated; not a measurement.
{"formula": "Y4CoPd", "space_group": "C2/c", "property": "a calculation that gave no result", "of": {"calculation": "a calculation of field gradients", "settings": {"element": "Co", "spin_orbit": false}}, "method": {"name": "a calculation of field gradients, for the crystal as relaxed in r²SCAN", "program": "dft"}, "notes": ["The remaining notes are on the crystal's structure and ground state.", "r²SCAN puts the magnetic metals Cr, Fe and Co too low in energy beside many of their compounds, so one that has been made can seem unstable, most of all where that element is among its competing phases.", "r²SCAN can give a metal moments that are too large, or that the real one lacks, and can choose the wrong order."], "structure": {"cell": {"a": 8.926, "b": 13.088, "c": 6.296, "beta": 123.49}, "sites": [["Y", "8f", 0.1237, 0.1745, 0.0982], ["Y", "8f", 0.2052, 0.4362, 0.2749], ["Co", "4e", 0, 0.9995, 0.25], ["Pd", "4e", 0, 0.6343, 0.25]], "relaxed_in": "r²SCAN", "starting_structure": "a calculated one from the Alexandria database"}, "ground_state": {"method": "r²SCAN", "program": "dft", "energy_above_hull_meV_per_atom": 57, "magnetic_order": "antiferromagnetic"}, "notes_on_the_results": {"notes": ["The electrons settled in another state when they were calculated again."]}, "run_times": {"this_calculation": ["r²SCAN single point with electric field gradients, 2 runs (24 atoms, 320 k-points, spin-polarised): 15 to 31 min each on 32 vCPUs (Intel Xeon).", "r²SCAN single point with electric field gradients (24 atoms, 320 k-points, spin-polarised): 10 min on 16 vCPUs (Intel Xeon).", "Together these used 27 vCPU-hours."]}}